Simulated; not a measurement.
{"formula": "SrBAsO5", "space_group": "P3_121", "property": "Seebeck coefficient against doping and temperature", "of": {"carriers": "holes"}, "method": {"name": "Boltzmann equation at a constant relaxation time, on HSE06's bands with spin–orbit coupling, as our own script fitted them to its levels and r²SCAN's", "program": "The DFT code and BoltzTraP2 26.3.1", "known_error": "In our only tests with gaps over 1 eV in r²SCAN, on three oxides and TiCoSb, whose gaps reach 2.2 eV, it fell short of all 14 measured coefficients, typically by a third."}, "notes": ["BoltzTraP2 interpolated the bands from 243 k-points that symmetry leaves distinct, and misses further points near the edges by about 1 meV.", "Each mass is that of one parabolic band with as many holes and the same conductivity or Seebeck coefficient.", "While one sign of carrier conducts, the coefficient depends on how the relaxation time changes with energy, and not on its length. The second set of values has scattering in proportion to the density of states, which in doped crystals missed measurements by more, nearly always falling short, and sometimes had the wrong sign.", "The highest power factor is sought among the dopings of 10¹⁷ to 10²¹ per cm³ that give the coefficient the carriers' own sign, and leave the Fermi level within 0.5 eV of the gap.", "Doping only moves the Fermi level in the static crystal's bands, which is crude at 10²¹ per cm³. Phonon drag and polarons are left out, and whether the crystal can be so doped or so heated isn't calculated.", "The remaining notes are on the crystal's structure and ground state.", "The gap in r²SCAN is typically 20 to 30% too narrow, by our tests."], "caution": "Some of these results are doubtful; see the notes after them.", "values": {"net_doping_per_cm3": [1e+18, 1e+19, 1e+20, 1e+21], "seebeck_coefficient_microvolt_per_K": {"300 K": [691, 492, 294, 87], "600 K": [727, 528, 329, 120], "900 K": [744, 545, 346, 137]}, "seebeck_coefficient_with_scattering_by_density_of_states_microvolt_per_K": {"300 K": [696, 499, 307, 120], "600 K": [757, 559, 360, 151], "900 K": [773, 574, 375, 164]}, "seebeck_coefficient_by_axis_microvolt_per_K": {"a": {"300 K": [597, 398, 199, -5], "600 K": [642, 443, 243, 34], "900 K": [666, 468, 268, 62]}, "c": {"300 K": [693, 494, 296, 88], "600 K": [728, 529, 330, 120], "900 K": [744, 546, 346, 137]}}, "conductivity_over_relaxation_time_1e18_per_ohm_m_s": {"300 K": [0.018, 0.18, 1.8, 17], "600 K": [0.017, 0.17, 1.7, 16], "900 K": [0.016, 0.16, 1.6, 16]}, "conductivity_over_relaxation_time_by_axis_1e18_per_ohm_m_s": {"a": {"300 K": [0.00053, 0.0052, 0.046, 0.15], "600 K": [0.00025, 0.0024, 0.023, 0.11], "900 K": [0.00016, 0.0016, 0.015, 0.091]}, "c": {"300 K": [0.052, 0.52, 5.2, 51], "600 K": [0.051, 0.51, 5.0, 49], "900 K": [0.049, 0.49, 4.9, 47]}}, "fermi_level_below_the_valence_band_top_eV": {"300 K": [-0.15, -0.09, -0.02, 0.07], "600 K": [-0.34, -0.22, -0.09, 0.06], "900 K": [-0.53, -0.35, -0.17, 0.05]}, "conductivity_mass_in_electron_masses": {"300 K": [1.6, 1.6, 1.6, 1.6], "600 K": [1.7, 1.7, 1.7, 1.7], "900 K": [1.7, 1.7, 1.7, 1.8]}, "seebeck_mass_in_electron_masses": {"300 K": [4.6, 4.6, 4.5, 3.1], "600 K": [3.1, 3.0, 3.0, 2.2], "900 K": [2.3, 2.3, 2.3, 1.8]}, "highest_power_factor_over_relaxation_time_1e10_W_per_m_K2_s": {"300 K": 21, "600 K": 29, "900 K": 33}, "doping_at_that_power_factor_per_cm3": {"300 K": 4e+20, "600 K": 5e+20, "900 K": 6e+20}, "seebeck_coefficient_at_that_power_factor_microvolt_per_K": {"300 K": 180, "600 K": 189, "900 K": 192}, "gap_of_these_bands_eV": 5.52}, "structure": {"cell": {"a": 7.049, "c": 6.962}, "sites": [["Sr", "3a", 0.3933, 0, "1/3"], ["B", "3a", 0.8988, 0, "1/3"], ["As", "3b", 0.4105, 0, "5/6"], ["O", "3b", 0.9685, 0, "5/6"], ["O", "6c", 0.145, 0.6, 0.3284], ["O", "6c", 0.153, 0.3371, 0.0235]], "relaxed_in": "r²SCAN", "starting_structure": "a guess, made by putting other elements into another crystal's structure, and relaxing or resizing it with learned potentials"}, "ground_state": {"method": "r²SCAN", "program": "dft", "energy_above_hull_meV_per_atom": 0, "magnetic_order": "none"}, "notes_on_the_results": {"notes": ["The bands are r²SCAN's, corrected by a fit to HSE06's own levels at 36 k-points. Near the edges the fit misses a point that is left out of it by about 1 meV, on average.", "The bands have a gap of 5.52 eV, against a gap of 4.27 eV in r²SCAN with spin–orbit coupling.", "Within 0.3 eV of their top, the valence bands have maxima at Γ (one valley).", "The values without an axis are for grains of all orientations side by side. It can conduct under 5% as well in the plane of a and b as it does at best, so the coefficient there is of little use."]}, "run_times": {"this_property": ["r²SCAN+SOC single point with band energies, 6 runs (24 atoms, 48 k-points): from 22 s (bands at 6 k-points) to 89 s (bands at 75 k-points) on 16 vCPUs (AMD EPYC), summing to 5.2 min.", "Gaussian-process model of a hybrid's correction to the bands, 3 runs: 1 to 2 s each on 4 vCPUs (AMD EPYC), summing to 4 s.", "HSE06+SOC single point with band energies, 4 runs (24 atoms, 18 k-points, light settings): from 2.4 min to 3.0 min (both of those: bands at 6 k-points) on 32 vCPUs (AMD EPYC), summing to 11 min.", "BoltzTraP2, band interpolation and Boltzmann transport (24 atoms, 16 bands, 243 irreducible k-points): 5 s on 4 vCPUs (AMD EPYC).", "BoltzTraP2, band interpolation and search for valleys (24 atoms, 16 bands, 243 irreducible k-points): 3 s on 4 vCPUs (AMD EPYC).", "Together these used 7.1 vCPU-hours."]}}